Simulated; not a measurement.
{"formula": "Li8Nb2O9", "space_group": "P-1", "property": "point defect", "of": {"defect": "Co on Li's site", "site": ["Li", "2i", 0.2856, 0.6274, 0.0498]}, "method": {"name": "DD-RSH-CAM supercell at one k-point, with the atoms held where r²SCAN left them after a search in PBEsol, and corrected for its size", "program": "VASP 6.6.1, with our DFT code for the band gap and the permittivities, and pydefect 0.10.1 for the correction", "known_error": "Only four levels of V to Ni in semiconductors were checked, which were 0.5 eV from measured ones on average and up to 1.2."}, "notes": ["Charges from +4 to 0 were calculated, in a supercell of 152 atoms whose images lie 8.8 Å apart. There, at one mean-value k-point, away from Γ, VASP relaxed 28 defect structures with PBEsol, and then, with r²SCAN, the best at each charge that the defect held. A relaxation stops, often at its first step in the second functional, once it is predicted to gain under 4 meV more in the first or 8 meV in the second, and that gain is counted. One that runs out of steps may have up to 50 meV left. The size correction (after Kumagai and Oba) uses a static permittivity of 18 to 21 by axis. Of three sites it is on the one that is lowest at a charge of +2, by 0.77 and 1.02 eV in PBEsol. Its other charges were started only there, and on another site its levels may differ. Of the 16 sites that Li has, only three were calculated.", "VASP then ran DD-RSH-CAM on five of the defect's structures and on the perfect cell, with the atoms held. Those are the states that were stable in r²SCAN or might become so, with any other spin that lay lowest in PBEsol but that neither of the two could hold, and the hybrid hasn't tested any other charge. The valence-band top is the perfect cell's highest level, moved by r²SCAN's step from its k-point to the true top, and the gap of 6.6 eV is DD-RSH-CAM's by our DFT code. DD-RSH-CAM's share of exact exchange falls from 100% at short range to 27% at long range, which is the inverse of the crystal's electronic permittivity, and is half way between at 0.4 Å. Where a band edge is made of d levels whose shell isn't full, DD-RSH-CAM's gap can be far too wide: by 1 to 3 eV in the monoxides from MnO to NiO (Liu et al., 2020, J. Phys.: Condens. Matter 32, 015502). In our tests it is 0.7 eV too wide in TiO₂, whose shell is empty, and in LiCoO₂, whose cobalt has no moment, it is 6.5 eV where HSE06 gives 4.2.", "The exact exchange is cut off at 7.0 Å, the radius of a sphere of the supercell's volume, but the nearest images lie only 8.8 Å apart. A bond's or an ion's electrons spread over an Å or two, so they partly exchange with their own copies, which lowers the valence band, and can put a level in DD-RSH-CAM too high in the gap by perhaps 0.2 eV.", "The remaining notes are on the crystal's structure and ground state.", "In a wide-gap oxide of Ti, V, Nb, Ta, Mo or W, the gap in r²SCAN is typically 0 to 15% below the measured edge of absorption, by our tests."], "caution": "Some of these results are doubtful; see the notes after them.", "values": {"stable_charges": null, "transition_levels": null}, "structure": {"cell": {"a": 5.845, "b": 8.763, "c": 15.144, "alpha": 87.15, "beta": 79.16, "gamma": 70.65}, "sites": [["Li", "2i", 0.0216, 0.1257, 0.0429], ["Li", "2i", 0.0672, 0.6216, 0.462], ["Li", "2i", 0.0913, 0.8776, 0.7368], ["Li", "2i", 0.0957, 0.4083, 0.1429], ["Li", "2i", 0.1705, 0.6239, 0.2383], ["Li", "2i", 0.1751, 0.8702, 0.5372], ["Li", "2i", 0.2056, 0.3732, 0.9605], ["Li", "2i", 0.2445, 0.909, 0.3459], ["Li", "2i", 0.2856, 0.6274, 0.0498], ["Li", "2i", 0.2897, 0.3758, 0.7625], ["Li", "2i", 0.3297, 0.1289, 0.4456], ["Li", "2i", 0.3684, 0.8394, 0.1599], ["Li", "2i", 0.416, 0.3789, 0.5235], ["Li", "2i", 0.4395, 0.8771, 0.9781], ["Li", "2i", 0.4496, 0.1246, 0.261], ["Li", "2i", 0.4741, 0.6589, 0.6483], ["Nb", "2i", 0.0065, 0.3735, 0.3498], ["Nb", "2i", 0.1413, 0.1245, 0.8565], ["Nb", "2i", 0.2426, 0.1274, 0.6385], ["Nb", "2i", 0.3924, 0.6237, 0.8553], ["O", "2i", 0.0229, 0.3555, 0.8567], ["O", "2i", 0.0367, 0.1369, 0.5546], ["O", "2i", 0.0422, 0.8739, 0.2523], ["O", "2i", 0.1005, 0.6342, 0.9404], ["O", "2i", 0.1034, 0.3764, 0.6574], ["O", "2i", 0.1302, 0.1431, 0.3436], ["O", "2i", 0.1462, 0.8877, 0.0629], ["O", "2i", 0.193, 0.6235, 0.7494], ["O", "2i", 0.2053, 0.3842, 0.4365], ["O", "2i", 0.2638, 0.8731, 0.8429], ["O", "2i", 0.2775, 0.6142, 0.5593], ["O", "2i", 0.3094, 0.3725, 0.2471], ["O", "2i", 0.3401, 0.113, 0.9437], ["O", "2i", 0.359, 0.8961, 0.643], ["O", "2i", 0.4217, 0.364, 0.0563], ["O", "2i", 0.4238, 0.1251, 0.7506], ["O", "2i", 0.4747, 0.8575, 0.441], ["O", "2i", 0.4882, 0.6059, 0.1558]], "relaxed_in": "r²SCAN", "starting_structure": "a calculated one from the Materials Project"}, "ground_state": {"method": "r²SCAN", "program": "our DFT code", "energy_above_hull_meV_per_atom": 0, "magnetic_order": "none"}, "notes_on_the_results": {"notes": ["Its levels in DD-RSH-CAM aren't settled, since the exact exchange reaches too far for a supercell of this shape.", "Counting from the valence-band top, the study from r²SCAN's energies, in HSE06's gap of 4.9 eV, has (+4/+3) at 0.48 eV; (+3/+2) at 1.26 eV; (+2/+1) at 2.45 eV; (+1/0) at 3.56 eV. That puts (+4/+3) 4.46 eV, (+3/+2) 3.68 eV, (+2/+1) 2.48 eV and (+1/0) 1.38 eV below HSE06's conduction-band bottom.", "These further numbers aren't settled. By DD-RSH-CAM's own states, at +4, +3, +2, +1 and 0, (+4/+3) lies 1.00 eV above the valence-band top, (+3/+2) lies 1.50 eV above the valence-band top, (+2/+1) lies 1.60 eV above the valence-band top and (+1/0) lies 0.65 eV below the conduction-band bottom."]}, "run_times": {"this_property": ["Our DFT code, r²SCAN DFPT permittivity and Born charges with their ground state (76 atoms, 16 k-points, further k-points of its own for the field's response): 32 s on 16 vCPUs (AMD EPYC).", "Our DFT code, RPA@r²SCAN dielectric matrix at one q-point with its ground state (76 atoms, 2 k-points, 2,998 empty bands, 100 eV screening cutoff): 10 min on 16 vCPUs (Intel Xeon).", "Our DFT code, DD-RSH-CAM single point (76 atoms, 12 k-points): 4.4 min on 32 vCPUs (Intel Xeon).", "Our DFT code, DD-RSH-CAM's screened stand-in single point with band energies (76 atoms, 12 k-points, bands at 3 k-points): 7.0 min on 32 vCPUs (Intel Xeon).", "Our DFT code, r²SCAN single point (76 atoms, 16 k-points): 25 s on 4 vCPUs (Intel Xeon 6975P-C).", "Our DFT code, HSE06 single point with band energies (76 atoms, 12 k-points, bands at 3 k-points): 5.0 min on 32 vCPUs (Intel Xeon).", "Our DFT code, r²SCAN single point with band energies (76 atoms, 30 k-points, bands at 4 k-points): 11 s on 16 vCPUs (AMD EPYC).", "Our DFT code, r²SCAN DFPT Γ-point phonons, permittivity and Born charges with their ground state (76 atoms, 16 k-points, further k-points of its own for the field's response): 13 s on one H100 GPU.", "pydefect, finite-size charge corrections, 30 runs: 2 to 5 s each on 4 vCPUs, summing to 95 s.", "Its runs, timed or not, include those on the perfect crystal, and the semilocal search for the defect's structures."]}}